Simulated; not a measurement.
{"formula": "LuNiBi", "space_group": "F-43m", "property": "refractive index and optical absorption", "method": {"name": "r²SCAN by independent particles, moved to HSE06's gap, without excitons, local fields, phonons or spin–orbit coupling", "program": "dft", "known_error": "In our tests on 54 crystals with direct gaps over 1.2 eV, it missed the refractive index measured below the gap by 3% on average, while Abbe numbers were about a quarter too high, and absorption near the edge was often only half the measured."}, "notes": ["The onsets share the error of HSE06's gap. In our tests on eight compounds of Cr, Fe, Co or Ni without moments, HSE06's gap was always wider than the measured one, by 0.5 to 2.3 eV, about as much as it lay above plain r²SCAN's.", "The remaining notes are on the crystal's structure and ground state.", "Without spin–orbit coupling, the gap in r²SCAN of a compound of Pb, Bi or Po can be far wider than the real one, as it is in PbTe and Bi₂Te₃."], "caution": "Some of these results are doubtful; see the notes after them.", "structure": {"cell": {"a": 6.352}, "sites": [["Lu", "4a", 0, 0, 0], ["Ni", "4c", 0.25, 0.25, 0.25], ["Bi", "4b", 0.5, 0.5, 0.5]], "relaxed_in": "r²SCAN", "starting_structure": "a calculated one from the Materials Project"}, "values": {"refractive_index_at_long_wavelengths": 4.39, "electronic_permittivity": 19.3, "refractive_index_at_589_nm": 4.81, "abbe_number": null, "onset_of_direct_absorption_at_1_per_μm_eV": 0.77, "onset_above_band_gap_eV": 0.56, "onset_of_direct_absorption_at_10_per_μm_eV": 1.29, "direct_absorption_at_589_nm_per_μm": 41, "efficiency_of_an_ideal_solar_cell_0.5_μm_thick_by_direct_absorption_percent": 1.2}, "ground_state": {"method": "r²SCAN", "program": "dft", "energy_above_hull_meV_per_atom": 0, "magnetic_order": "none"}, "notes_on_the_results": {"notes": ["Every transition is moved up by 0.25 eV, which makes the least direct gap 0.74 eV, as in HSE06. The band gap in HSE06 is 0.21 eV, and without phonons nothing is absorbed between the two.", "The transition across r²SCAN's least direct gap, at Γ, is allowed: its Kane energy 2|p|²/m is 6.36 eV, as a mean over polarisations. That is summed over the 3 transitions within about 0.03 eV of the lowest.", "Up to 8 eV, the mean ε₂, smoothed, has peaks of 21 at 2.3 eV and 17 at 4.1 eV.", "Light of 589 nm lies above the direct gap, so the index there is the real part of a complex one, which we haven't tested and which can change fast with the wavelength. The index doesn't rise from 656 nm to 486, where it is 4.91 and 3.96, so it has no Abbe number.", "Sunlight (AM1.5G) offers 69.0 mA/cm² above the band gap of 0.21 eV, of which a film 500 nm thick on a mirror, with no reflection at its front, absorbs 56.6 by direct transitions. With only the radiative loss of a perfect absorber with that gap, a film's efficiency would be 1.2%.", "Spin–orbit coupling, which is left out, narrows the least direct gap by 0.07 eV, and may move the onsets by as much. A solar cell's efficiency could be far from this one."]}, "run_times": {"this_property": ["HSE06 single point (3 atoms, 6×6×6 k-mesh): 13 s on 16 vCPUs (AMD EPYC).", "HSE06 single point with band energies (3 atoms, 6×6×6 k-mesh, bands at 2 k-points): 19 s on 16 vCPUs (AMD EPYC).", "r²SCAN single point with independent-particle optics, 2 runs (3 atoms, 8×8×8 k-mesh): 8 s (1 k-point for the optics, 15 empty bands) and 26 s (23 empty bands) on 4 vCPUs (AMD EPYC).", "Together these used 11 vCPU-minutes."]}}